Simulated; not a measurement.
{"formula": "Ag7Ga3", "space_group": "C2/m", "property": "relaxed structure and formation energy", "method": {"name": "r²SCAN", "program": "dft", "known_error": "On alloys and other crystals with few anions or none in our tests, it missed measured formation enthalpies by 0.05 eV per atom and volumes by 1.5% on average. Its competing phases and elements may have used any of our builds. Put on one zero, their energies agreed within 0.13 meV per atom in nine of ten, but about one magnetic run in fifty ended in another state."}, "notes": ["A learned potential took the relaxation's first steps, and DFT finished it. No distortion of lower symmetry was looked for, except any that an order of spins or orbitals brings, so the crystal may be unstable against one.", "The hull is built from a list of measured and predicted phases of these elements, in the same method. Most of those were relaxed by a learned potential and then loosely by DFT, which in a few left the potential's cell as it was.", "In our tests the cohesive energies of 22 transition metals missed by 0.4 eV per atom on average, and a compound carries its elements' errors in proportion.", "The states at the Fermi level are averaged over about 0.1 eV.", "A label such as Ag1 counts that element's sites, in the structure's order.", "The formation energy is relative to fcc Ag and α-Ga.", "Our list of phases has no other structure of this formula, so none was compared."], "values": {"formation_energy_eV_per_atom": 0.027, "energy_above_hull_meV_per_atom": 40, "cohesive_energy_eV_per_atom": 2.83, "band_gap_eV": 0.0, "states_at_fermi_level_per_eV_per_atom": 0.31, "unenhanced_sommerfeld_coefficient_mJ_per_K2_per_mol_of_atoms": 0.72, "density_g_per_cm3": 9.48, "volume_Å3_per_atom": 16.89, "magnetic_order": "none", "dimensions_of_bonding": 3, "is_polar": false, "nearest_neighbours_Å": {"Ag–Ga": 2.79}, "neighbours": {"Ag1": "4 Ga (2 at 2.84 and 2 at 2.87 Å) and 8 Ag (4 at 2.88 and 4 at 2.91 Å) [cuboctahedron]", "Ag2": "5 Ga (2 at 2.81, 1 at 2.84 and 2 at 2.90 Å) and 7 Ag (2 at 2.89, 3 at 2.91 and 2 at 2.92 Å) [cuboctahedron]", "Ag3": "5 Ga (1 at 2.79, 2 at 2.81 and 2 at 2.97 Å) and 7 Ag at 2.87 to 2.91 Å [cuboctahedron]", "Ag4": "4 Ga (2 at 2.82 and 2 at 2.94 Å) and 8 Ag at 2.87 to 2.92 Å [cuboctahedron]", "Ga1": "12 Ag at 2.82 to 2.97 Å [cuboctahedron]", "Ga2": "10 Ag at 2.79 to 2.94 Å and 2 Ga at 3.00 Å [cuboctahedron]"}, "lowest_mixture_of_other_formulas": [{"formula": "Ag3Ga", "space_group": "R3", "share_of_atoms": 0.933, "formation_energy_eV_per_atom": -0.014, "structure_is_by_analogy": true}, {"formula": "Ga", "share_of_atoms": 0.067}], "energy_above_that_mixture_meV_per_atom": 40}, "structure": {"cell": {"a": 14.629, "b": 4.119, "c": 5.74, "beta": 102.33}, "sites": [["Ag", "2a", 0, 0, 0], ["Ag", "4i", 0.2029, 0, 0.6094], ["Ag", "4i", 0.3931, 0, 0.1823], ["Ag", "4i", 0.4061, 0, 0.6882], ["Ga", "2c", 0, 0, 0.5], ["Ga", "4i", 0.1984, 0, 0.1116]], "relaxed_in": "r²SCAN", "before_relaxation": {"source": "a calculated one from the Alexandria database", "space_group": "C2/m", "cell": {"a": 14.855, "b": 4.277, "c": 5.703, "beta": 104.67}, "sites": [["Ag", "2a", 0, 0, 0], ["Ag", "4i", 0.2048, 0, 0.6203], ["Ag", "4i", 0.3898, 0, 0.1691], ["Ag", "4i", 0.4078, 0, 0.6785], ["Ga", "2c", 0, 0, 0.5], ["Ga", "4i", 0.195, 0, 0.1198]]}}, "notes_on_the_results": {"notes": ["The relaxed crystal is itself among the listed phases, one from Alexandria.", "No lower state came from starting with parallel spins."]}, "run_times": {"relaxation_and_ground_state": ["The learned potential PET-MAD, first guess at the structure, which DFT may not use (10 atoms): 17 s on 4 vCPUs (AMD EPYC).", "r²SCAN single point, 2 runs (10 atoms): 14 s (200 k-points, light settings) and 18 s (72 k-points, spin-polarised) on 4 vCPUs (AMD EPYC).", "r²SCAN single point, 3 runs (10 atoms): from 7 s (200 k-points, spin-polarised, light settings) to 15 s (576 k-points) on 16 vCPUs (AMD EPYC), summing to 30 s.", "r²SCAN relaxation, 2 runs (10 atoms): 17 s (240 k-points, 7 steps) and 31 s (576 k-points, 8 steps) on 16 vCPUs (AMD EPYC).", "r²SCAN single point with band energies (10 atoms, 280 k-points, bands at 404 k-points): 16 s on 16 vCPUs (AMD EPYC).", "Together these used 28 vCPU-minutes."]}}